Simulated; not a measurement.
{"formula": "CsK(H6TeO6)(SO4)", "space_group": "P2_1/c", "property": "refractive index and optical absorption", "method": {"name": "r²SCAN by independent particles, moved to HSE06's gap, without excitons, local fields, phonons or spin–orbit coupling", "program": "dft", "known_error": "In our tests on 54 crystals with direct gaps over 1.2 eV, it missed the refractive index measured below the gap by 3% on average, while Abbe numbers were about a quarter too high, and absorption near the edge was often only half the measured."}, "notes": ["If p, d or f levels of Te form a band edge, spin–orbit coupling mixes them, which can brighten a weak or forbidden transition, though not one that parity forbids, and can shrink the spread between polarisations.", "The remaining notes are on the crystal's structure and ground state.", "The gap in r²SCAN is typically 20 to 30% too narrow, by our tests."], "structure": {"cell": {"a": 12.594, "b": 6.574, "c": 15.12, "beta": 126.33}, "sites": [["Cs", "4e", 0.002, 0.2215, 0.1361], ["K", "4e", 0.4673, 0.2081, 0.3489], ["H", "4e", 0.0512, 0.2362, 0.4305], ["H", "4e", 0.2509, 0.5155, 0.8824], ["H", "4e", 0.2541, 0.036, 0.8677], ["H", "4e", 0.2942, 0.5631, 0.6078], ["H", "4e", 0.3115, 0.5186, 0.1416], ["H", "4e", 0.476, 0.7007, 0.4119], ["Te", "4e", 0.2891, 0.2421, 0.5167], ["S", "4e", 0.2238, 0.7474, 0.2292], ["O", "4e", 0.091, 0.7005, 0.1982], ["O", "4e", 0.1296, 0.2422, 0.007], ["O", "4e", 0.1963, 0.115, 0.8789], ["O", "4e", 0.2243, 0.7335, 0.1311], ["O", "4e", 0.2371, 0.5144, 0.9404], ["O", "4e", 0.2632, 0.5445, 0.7753], ["O", "4e", 0.3202, 0.5971, 0.3129], ["O", "4e", 0.358, 0.0131, 0.1028], ["O", "4e", 0.3709, 0.0925, 0.6519], ["O", "4e", 0.4469, 0.2304, 0.5238]], "relaxed_in": "r²SCAN", "starting_structure": "a calculated one from the Materials Project"}, "values": {"refractive_index_at_long_wavelengths": 1.57, "electronic_permittivity": 2.47, "refractive_index_at_589_nm": 1.58, "refractive_index_at_589_nm_by_polarisation": {"along b": 1.58, "at 17° from c": 1.58, "at 19° from a": 1.59}, "birefringence_at_long_wavelengths": 0.011, "birefringence_at_589_nm": 0.011, "abbe_number": 68, "onset_of_direct_absorption_at_1_per_μm_eV": 5.88, "onset_above_band_gap_eV": 0.32, "onset_of_direct_absorption_at_10_per_μm_eV": 7.13, "direct_absorption_at_589_nm_per_μm": 0, "efficiency_of_an_ideal_solar_cell_0.5_μm_thick_by_direct_absorption_percent": 0.0}, "ground_state": {"method": "r²SCAN", "program": "dft", "energy_above_hull_meV_per_atom": 0, "magnetic_order": "none"}, "notes_on_the_results": {"notes": ["Every transition is moved up by 1.21 eV, which makes the least direct gap 5.56 eV, as in HSE06. That is also its band gap.", "The transition across r²SCAN's least direct gap, at Γ, is weak: its Kane energy 2|p|²/m is 0.01 eV, as a mean over polarisations. That is summed over the 4 transitions within about 0.03 eV of the lowest. The first transition at that point whose mean Kane energy is 1 eV or more lies 1.29 eV higher.", "Direct absorption that is under 1 per μm, but can still matter in a thick piece, begins at the least direct gap of 5.56 eV.", "Some polarisation reaches 1 per μm at 5.79 eV, and at 5.92 eV all of them do, a spread of 0.13 eV. The first polarisation lies at 48° from a and the last at 3° from c, 81° apart.", "Up to 13 eV, the mean ε₂, smoothed by 0.1 eV, has 5 peaks, of which the lowest in energy and the most prominent are 0.22 at 6.1 eV, 1.1 at 7.3 eV, 1.2 at 9.2 eV and 3.0 at 11.3 eV.", "The onsets share the error of HSE06's gap. In our tests on crystals other than halides to which it gave 4 to 6 eV, HSE06 missed 14 measured band gaps by 0.4 eV on average, nearly always too narrow, and 28 edges of absorption by as much, either way.", "The remaining notes are on the crystal's structure and ground state.", "The crystal's relaxation began in space group Pc with 80 atoms in the primitive cell, and ended within 0.03 Å of the higher symmetry of space group P2_1/c."]}, "run_times": {"this_property": ["HSE06 single point with band energies (80 atoms, 9 k-points, bands at 8 k-points): 87 s on 32 vCPUs (AMD EPYC).", "r²SCAN single point with independent-particle optics (80 atoms, 24 k-points, 12-point k-mesh for the optics, 434 bands, k·p interpolation between the k-points): 92 s on 16 vCPUs (AMD EPYC).", "r²SCAN single point with independent-particle optics (80 atoms, 24 k-points, 1 k-point for the optics, 131 empty bands): 91 s on 16 vCPUs (AMD EPYC).", "Together these used 95 vCPU-minutes."]}}